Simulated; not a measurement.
{"formula": "Ca3Fe2W2O12", "space_group": "Pm", "property": "magnetic ground state among collinear orders", "method": {"name": "r²SCAN+U (U = 2.5 eV on Fe and 3 eV on W)", "program": "dft", "known_error": "On oxides and halides with a U in our tests, it told rightly whether a magnet has a net moment or is an antiferromagnet in 158 of 184, missed measured ordered moments by 0.3 μB on average, and gave an order to 10 of 11 that really have none. Its competing phases and elements may have used any of our builds. Put on one zero, their energies agreed within 0.13 meV per atom in nine of ten, but about one magnetic run in fifty ended in another state."}, "notes": ["The moments are spins alone, and a site's is that within a sphere whose radius is about 0.4 of its atom's shortest bond.", "A label such as Fe1 counts that element's sites, in the structure's order.", "The values with spin–orbit coupling rest on a further run, with no atom moved and the spins started along c. All the others leave it out.", "In our tests on oxides, the gap in r²SCAN with a U missed measured ones by 0.5 eV on average, and was about as often too wide as too narrow."], "caution": "Some of these results are doubtful; see the notes after them.", "values": {"magnetic_order": "antiferromagnetic", "kind_of_order_is_decided_in_this_method": true, "net_moment_μB_per_formula_unit": 0.0, "site_moments_μB": {"Fe1": [4.01, -4.01], "Fe2": [4.01, -4.01], "O1": [0.06, -0.06], "O2": [0.1, -0.1], "O3": [0.06, -0.06], "O4": [0.11, -0.11], "O5": [0.09, -0.09], "O6": [0.08, -0.08], "O7": [0.08, -0.08], "O8": [0.07, -0.07]}, "with_spin_orbit": {"sizes_of_spin_moments_μB": {"Fe": 4.0}}, "without_it_on_the_same_k_points": {"sizes_of_spin_moments_μB": {"Fe": 4.01}}, "list_of_orders": [{"order": "the ground state's order (spins opposed in 2/3 of the Fe1–Fe2 pairs at 5.42 Å, half of the Fe1–Fe1 pairs at 5.45 Å and none of the Fe1–Fe2 pairs at 5.46 Å)", "energy_meV_per_magnetic_atom": -26}, {"order": "spins opposed in 1/3 of the Fe1–Fe2 pairs at 5.42 Å, half of the Fe1–Fe1 pairs at 5.45 Å and all of the Fe1–Fe2 pairs at 5.46 Å", "energy_meV_per_magnetic_atom": -25}, {"order": "spins opposed in half of the Fe1–Fe2 pairs at 5.42 Å, half of the Fe1–Fe1 pairs at 5.45 Å and half of the Fe1–Fe2 pairs at 5.46 Å", "energy_meV_per_magnetic_atom": -20}, {"order": "spins opposed in all of the Fe1–Fe2 pairs at 5.42 Å, none of the Fe1–Fe1 pairs at 5.45 Å and all of the Fe1–Fe2 pairs at 5.46 Å", "energy_meV_per_magnetic_atom": -11.6}, {"order": "parallel spins", "energy_meV_per_magnetic_atom": 0}]}, "structure": {"cell": {"a": 5.443, "b": 5.454, "c": 7.653, "beta": 90.16}, "sites": [["Ca", "1a", 0, 0, 0], ["Ca", "1a", 0.0213, 0, 0.4993], ["Ca", "1b", 0.5023, 0.5, 0.5037], ["Fe", "1a", 0.512, 0, 0.2527], ["Fe", "1b", 0.0151, 0.5, 0.7502], ["W", "1a", 0.5166, 0, 0.7613], ["W", "1b", 0.0151, 0.5, 0.2412], ["O", "1a", 0.4263, 0, 0.9959], ["O", "1a", 0.5966, 0, 0.5086], ["O", "1b", 0.0936, 0.5, 0.0087], ["O", "1b", 0.9277, 0.5, 0.4971], ["O", "2c", 0.2618, 0.2554, 0.3051], ["O", "2c", 0.2706, 0.242, 0.7018], ["O", "2c", 0.7675, 0.2366, 0.7911], ["O", "2c", 0.7886, 0.2424, 0.2167]], "relaxed_in": "r²SCAN+U (U = 2.5 eV on Fe and 3 eV on W)", "starting_structure": "a calculated one from the Alexandria database"}, "ground_state": {"method": "r²SCAN+U", "program": "dft", "energy_above_hull_meV_per_atom": 70}, "notes_on_the_results": {"notes": ["By their coarse meshes of k-points, the list's energies can be several meV off.", "Learned potentials relaxed some other structures of this formula and put them higher, and DFT didn't calculate them, so one may still be lower.", "Spins are opposed in 2/3 of the Fe1–Fe2 pairs at 5.42 Å and in half of the Fe1–Fe1 pairs at 5.45 Å. The spins form alternating (101) layers, 4.4 Å apart.", "This is the lowest state found from 13 collinear starts. The list's distances and energies, per Fe, are from rougher runs with fewer k-points, on the structure relaxed from parallel spins. With the full k-points, and relaxed only where that promised a gain, this state lies 26 meV per Fe below parallel spins. Relaxing this order promised next to no gain, so its structure is the one to which the parallel start relaxed. The list leaves out further states, from −20 up."]}}